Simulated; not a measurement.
{"formula": "KAuTe2", "space_group": "P4/mbm", "property": "refractive index and optical absorption", "method": {"name": "r²SCAN+rVV10 by independent particles, moved to HSE06's gap, without excitons, local fields, phonons or spin–orbit coupling", "program": "dft", "known_error": "In our tests on 54 crystals with direct gaps over 1.2 eV, it missed the refractive index measured below the gap by 3% on average, while Abbe numbers were about a quarter too high, and absorption near the edge was often only half the measured."}, "notes": ["If p, d or f levels of Au and Te form a band edge, spin–orbit coupling mixes them, which can brighten a weak or forbidden transition, though not one that parity forbids.", "The onsets share the error of HSE06's gap. In our tests on 150 semiconductors to which it gave 1 to 4 eV, HSE06 missed the measured gap by 0.3 eV on average, and was up to about 1 eV too narrow in ionic ones.", "Coordinates of k are in the reciprocal axes of the conventional cell.", "The remaining notes are on the crystal's structure and ground state.", "Without spin–orbit coupling, a narrow gap in r²SCAN+rVV10 of a compound of Sb, Te, Hg or Tl can be too wide as well as too narrow."], "caution": "Some of these results are doubtful; see the notes after them.", "structure": {"cell": {"a": 8.104, "c": 3.979}, "sites": [["K", "2a", 0, 0, 0], ["Au", "2d", 0, 0.5, 0], ["Te", "4h", 0.1553, 0.6553, 0.5]], "relaxed_in": "r²SCAN+rVV10", "starting_structure": "a calculated one from the Alexandria database"}, "values": {"refractive_index_at_long_wavelengths": 3.11, "electronic_permittivity": 9.9, "refractive_index_at_589_nm": 4.21, "refractive_index_at_589_nm_by_polarisation": {"across c": 3.57, "along c": 5.48}, "birefringence_at_long_wavelengths": 1.015, "birefringence_at_589_nm": 1.911, "abbe_number": null, "onset_of_direct_absorption_at_1_per_μm_eV": 1.66, "onset_above_band_gap_eV": 0.45, "onset_of_direct_absorption_at_10_per_μm_eV": 1.84, "direct_absorption_at_589_nm_per_μm": 39, "efficiency_of_an_ideal_solar_cell_0.5_μm_thick_by_direct_absorption_percent": 20.7}, "ground_state": {"method": "r²SCAN+rVV10", "program": "dft", "energy_above_hull_meV_per_atom": 0, "magnetic_order": "none"}, "notes_on_the_results": {"notes": ["Every transition is moved up by 0.46 eV, which makes the least direct gap 1.52 eV, as in HSE06. The band gap in HSE06 is 1.21 eV, and without phonons nothing is absorbed between the two.", "The transition across r²SCAN+rVV10's least direct gap, at a point near k = (0.08, 0, 0.19), is weak: its Kane energy 2|p|²/m is 0.04 eV, as a mean over polarisations (0.05 across c and 0.03 along c). That is summed over the 2 transitions within about 0.03 eV of the lowest. The first transition at that point whose mean Kane energy is 1 eV or more lies 0.57 eV higher.", "The polarisations' onsets lie close together: their spread, from where one reaches 1 per μm to where all do, is 0.03 eV.", "Up to 9 eV, the mean ε₂, smoothed by 0.1 eV, has peaks of 18 at 2.1 eV and 9.9 at 5.4 eV.", "Light of 589 nm lies above the direct gap, so the index there is the real part of a complex one, which we haven't tested and which can change fast with the wavelength. The mean index doesn't rise from 656 nm to 486, where it is 4.79 and 2.91, so it has no Abbe number.", "The mean indices, the absorption, its onsets and the efficiency are from n and k averaged over the three principal polarisations, whose permittivities are the eigenvalues of the complex tensor. The electronic permittivity is the mean of those eigenvalues in the static limit, and so needn't be the mean index squared. At 589 nm the three polarisations have indices of 3.57, 3.57 and 5.48, and coefficients 4πk/λ of 14, 14 and 89 per μm. Where the polarisations differ much, a real film or powder can be far from their mean, depending on its grains' size and orientation.", "Sunlight (AM1.5G) offers 39.6 mA/cm² above the band gap of 1.21 eV, of which a film 500 nm thick on a mirror, with no reflection at its front, absorbs 25.0 by direct transitions. With only the radiative loss of a perfect absorber with that gap, a film's efficiency would be 20.7%. With so indirect a gap a real film also absorbs with a phonon's help, as silicon does, and could be far more efficient.", "Spin–orbit coupling, which is left out, narrows the least direct gap by 0.17 eV, and may move the onsets by as much."]}, "run_times": {"this_property": ["HSE06 single point with band energies (8 atoms, 64 k-points, bands at 5 k-points): 25 s on 16 vCPUs (AMD EPYC).", "r²SCAN+rVV10 single point with independent-particle optics (8 atoms, 108 k-points, 106 bands, k·p interpolation between the k-points): 52 s on 4 vCPUs (AMD EPYC).", "r²SCAN+rVV10 single point with independent-particle optics (8 atoms, 108 k-points, 1 k-point for the optics, 14 empty bands): 21 s on 4 vCPUs (AMD EPYC).", "Together these used 12 vCPU-minutes."]}}